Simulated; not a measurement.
{"material": "amorphous Tm₀.₇Al₀.₃O₀.₉₁N₀.₃₉ on Si", "family": "amorphous insulators on silicon, germanium and other cubic channels", "design": {"channel": "Si", "host": "Tm", "guest": "Al", "share": 0.3, "nitrogen": 0.3}, "what": "one periodic stack of amorphous Tm₀.₇Al₀.₃O₀.₉₁N₀.₃₉ and Si(001), with two interfaces", "formula": "Al16Tm37N25O58Si88", "method": "A stack is periodic, with two abrupt interfaces on Si(001), and has no native oxide, interlayer, hydrogen or fixed charge. The insulator has just enough extra anions to take the electrons of the faces' cut bonds. The insulator was melted and quenched between the faces by the learned potential PET-MAD, with every mass set to 25 u, under restraints that keep the channel whole, its back bonds free of anions, the anions apart and the film unpolarised. Then r²SCAN relaxed it for up to about eight steps at one k-point, with the channel's inner planes held, and lined up the two sides by the potentials at their atoms. The insulator's edges are medians over 6 cells of the glass alone, which PET-MAD quenched and r²SCAN relaxed. They are from PBE0 with 1/ε∞ of exact exchange, in one snapshot of PET-MAD's zero-point and 300 K vibrations. The channel's edges are HSE06's at r²SCAN's lattice, with the valence edge raised as spin–orbit coupling raises r²SCAN's. The code is our DFT code, but for the channel's lattice and spin–orbit shift and the glass's ε∞, which are VASP's.", "check_against_measurements": {"summary": "This method failed its check, against internal photoemission from one group on 12 channels and photoemission from seven groups on silicon. Between channels, a change in the insulator's conduction edge over the channel's valence edge was 0.68 eV off (root mean square), where 0.5 was allowed and predicting no change gives 0.70. A change of insulator was 0.69 eV off for electrons, against 0.64, and 0.87 for holes, against 0.92. Without silica, both were about twice as far off as predicting no change. Against internal photoemission, the conduction edges of insulators other than silica lay 0.5 eV too low on silicon, on average, and 0.5 eV too high on germanium. Barriers for holes were 0.7 eV too high on average, and Al₂O₃'s and HfO₂'s on silicon 0.9 to 2.3 eV too high. Nine of the alloy channels weren't compared, SiGe among them. The channel's gap, which the barrier for electrons subtracts, is unchecked, as are the density, the permittivity and the bonds.", "properties": {}}, "known_limit": "Where our DFT code holds a lanthanide's 4f shell in the core, it uses pslibrary's PAW files with an added f projector. That projector was set by agreement with VASP, so a repeat in VASP isn't wholly independent.", "caveats": ["The potential feels no long-range field, and it sets where the ions near the interface end up, and so the interface's dipole. Melting eight pairs again in r²SCAN moved their mean barriers by up to 0.7 eV, and the standard errors leave that out.", "A stack has a gap if r²SCAN gives it over 0.3 eV at its one k-point. The others are averaged in, and the mean is unsound if they are the majority.", "The learned potential treated Tm as Lu. DFT has Tm with its 4f shell in the core, so the edges leave out any 4f levels.", "By our own rule, a cell is partly crystallised if its cations' strongest Bragg peak is over half a perfect crystal's. Glassy ones have 0.15 to 0.4 of it, and some lie between.", "The hybrid's gaps of these glasses can miss those of real films by about 2 eV either way. Silica's is 9.9 eV against a measured 8.9 (Afanas'ev and Stesmans, 2000)."], "this_stack": {"electron_barrier_ev": 1.252, "hole_barrier_ev": 1.829, "r2scan_gap_at_one_k_point_ev": 0.443}, "mean_of_all_stacks": {"electron_barrier_ev": 1.471, "hole_barrier_ev": 1.612, "percent_with_a_gap": 70.0}, "partly_crystallised": false, "strongest_bragg_peak_of_the_cations": 0.317, "mean_atom_of_the_channel_faces": {"bonds_to_insulator_anions": 1.938, "bonds_to_insulator_cations": 0.0, "bonds_along_the_face": 0.0, "share_with_under_four_bonds": 0.125}, "largest_force_left_ev_angstrom": 0.1, "quench_ps": 14.1, "structure_from_learned_potential": {"lattice_angstrom": [[10.88, 0.0, 0.0], [0.0, 10.88, 0.0], [0.0, 0.0, 31.103]], "sites_fractional": [["Si", 0.0224, 0.0281, 0.4416], ["Si", 0.2275, 0.2443, 0.4447], ["Si", 0.9854, 0.4736, 0.4335], ["Si", 0.2617, 0.7881, 0.4364], ["Si", 0.4809, 0.9858, 0.4352], ["Si", 0.7475, 0.3119, 0.4522], ["Si", 0.5048, 0.5492, 0.4365], ["Si", 0.7257, 0.7357, 0.4346], ["Si", 0.1256, 0.3668, 0.3919], ["Si", 0.3713, 0.1354, 0.3969], ["Si", 0.1199, 0.8916, 0.392], ["Si", 0.3643, 0.6427, 0.3913], ["Si", 0.6155, 0.3902, 0.3979], ["Si", 0.8562, 0.1347, 0.4055], ["Si", 0.618, 0.8752, 0.3911], ["Si", 0.8744, 0.6255, 0.3936], ["Si", 0.9905, 0.2421, 0.3526], ["Si", 0.2542, 0.0077, 0.3499], ["Si", 0.0011, 0.7534, 0.3505], ["Si", 0.2487, 0.5, 0.3504], ["Si", 0.5003, 0.2546, 0.3525], ["Si", 0.7524, 0.005, 0.3531], ["Si", 0.4989, 0.7506, 0.3473], ["Si", 0.7473, 0.5, 0.3503], ["Si", 0.125, 0.125, 0.3061], ["Si", 0.375, 0.375, 0.3061], ["Si", 0.125, 0.625, 0.3061], ["Si", 0.375, 0.875, 0.3061], ["Si", 0.625, 0.125, 0.3061], ["Si", 0.875, 0.375, 0.3061], ["Si", 0.625, 0.625, 0.3061], ["Si", 0.875, 0.875, 0.3061], ["Si", 0.0, 0.0, 0.2623], ["Si", 0.25, 0.25, 0.2623], ["Si", 0.0, 0.5, 0.2623], ["Si", 0.25, 0.75, 0.2623], ["Si", 0.5, 0.0, 0.2623], ["Si", 0.75, 0.25, 0.2623], ["Si", 0.5, 0.5, 0.2623], ["Si", 0.75, 0.75, 0.2623], ["Si", 0.125, 0.375, 0.2186], ["Si", 0.375, 0.125, 0.2186], ["Si", 0.125, 0.875, 0.2186], ["Si", 0.375, 0.625, 0.2186], ["Si", 0.625, 0.375, 0.2186], ["Si", 0.875, 0.125, 0.2186], ["Si", 0.625, 0.875, 0.2186], ["Si", 0.875, 0.625, 0.2186], ["Si", 0.0, 0.25, 0.1749], ["Si", 0.25, 0.0, 0.1749], ["Si", 0.0, 0.75, 0.1749], ["Si", 0.25, 0.5, 0.1749], ["Si", 0.5, 0.25, 0.1749], ["Si", 0.75, 0.0, 0.1749], ["Si", 0.5, 0.75, 0.1749], ["Si", 0.75, 0.5, 0.1749], ["Si", 0.125, 0.125, 0.1312], ["Si", 0.375, 0.375, 0.1312], ["Si", 0.125, 0.625, 0.1312], ["Si", 0.375, 0.875, 0.1312], ["Si", 0.625, 0.125, 0.1312], ["Si", 0.875, 0.375, 0.1312], ["Si", 0.625, 0.625, 0.1312], ["Si", 0.875, 0.875, 0.1312], ["Si", 0.0014, 0.0014, 0.0874], ["Si", 0.2481, 0.2528, 0.0847], ["Si", 0.9977, 0.5015, 0.0889], ["Si", 0.2557, 0.7464, 0.0899], ["Si", 0.5033, 0.0001, 0.0832], ["Si", 0.7575, 0.2386, 0.0874], ["Si", 0.4988, 0.499, 0.0873], ["Si", 0.7475, 0.7474, 0.0871], ["Si", 0.1193, 0.3868, 0.0426], ["Si", 0.3642, 0.1214, 0.0382], ["Si", 0.1315, 0.8716, 0.0492], ["Si", 0.375, 0.6278, 0.043], ["Si", 0.6244, 0.3623, 0.0478], ["Si", 0.8833, 0.1188, 0.0387], ["Si", 0.6366, 0.8701, 0.039], ["Si", 0.8685, 0.6158, 0.0444], ["Si", 0.9859, 0.2773, 0.9969], ["Si", 0.2562, 0.9669, 0.9969], ["Si", 0.0011, 0.749, 0.0089], ["Si", 0.215, 0.5417, 0.0004], ["Si", 0.4979, 0.251, 0.0005], ["Si", 0.7957, 0.9573, 0.9927], ["Si", 0.4779, 0.7714, 0.9981], ["Si", 0.7583, 0.4678, 0.0025], ["Tm", 0.8739, 0.6982, 0.856], ["Al", 0.4485, 0.3214, 0.6213], ["N", 0.7359, 0.2499, 0.7259], ["Tm", 0.2315, 0.5166, 0.506], ["O", 0.2012, 0.6412, 0.7989], ["O", 0.6217, 0.6377, 0.455], ["Al", 0.8348, 0.6961, 0.5777], ["Tm", 0.8791, 0.951, 0.6327], ["O", 0.4078, 0.9607, 0.7906], ["O", 0.672, 0.5115, 0.9645], ["O", 0.7252, 0.4829, 0.8186], ["O", 0.9389, 0.3093, 0.5618], ["N", 0.2659, 0.32, 0.4914], ["Tm", 0.5838, 0.5085, 0.5377], ["Tm", 0.5218, 0.2685, 0.87], ["O", 0.8748, 0.0183, 0.7335], ["Al", 0.5805, 0.0736, 0.6502], ["Tm", 0.7025, 0.5988, 0.7607], ["N", 0.5269, 0.2747, 0.9489], ["O", 0.2222, 0.1311, 0.7993], ["O", 0.102, 0.6457, 0.9818], ["Al", 0.8958, 0.6711, 0.6762], ["Tm", 0.5064, 0.2096, 0.5093], ["O", 0.856, 0.3572, 0.9825], ["N", 0.1785, 0.9837, 0.9492], ["O", 0.5706, 0.7223, 0.665], ["N", 0.2853, 0.7014, 0.6393], ["O", 0.2936, 0.6557, 0.8852], ["O", 0.9669, 0.6994, 0.5432], ["O", 0.2785, 0.8502, 0.5609], ["O", 0.3773, 0.0823, 0.5412], ["N", 0.7266, 0.0076, 0.9474], ["Tm", 0.1261, 0.7391, 0.5867], ["N", 0.035, 0.7837, 0.895], ["Al", 0.0647, 0.9105, 0.857], ["O", 0.2984, 0.2546, 0.6261], ["Al", 0.7202, 0.2436, 0.6673], ["O", 0.7494, 0.8787, 0.8557], ["O", 0.0556, 0.2318, 0.7157], ["N", 0.3722, 0.8739, 0.9825], ["Tm", 0.9972, 0.7339, 0.4794], ["O", 0.0651, 0.8921, 0.6289], ["Tm", 0.2731, 0.063, 0.6092], ["O", 0.0124, 0.9354, 0.4846], ["Tm", 0.0453, 0.106, 0.7678], ["N", 0.6414, 0.1067, 0.552], ["O", 0.4248, 0.4787, 0.6384], ["Tm", 0.397, 0.0236, 0.7239], ["Tm", 0.2162, 0.9759, 0.5102], ["O", 0.7938, 0.7966, 0.476], ["O", 0.973, 0.9398, 0.8128], ["N", 0.5494, 0.8515, 0.5453], ["O", 0.9428, 0.6565, 0.6221], ["N", 0.6752, 0.3335, 0.5004], ["Tm", 0.0937, 0.2427, 0.5267], ["O", 0.0074, 0.032, 0.8916], ["Tm", 0.3326, 0.834, 0.9122], ["Al", 0.3091, 0.2645, 0.791], ["Al", 0.5076, 0.0075, 0.5645], ["Al", 0.6201, 0.5623, 0.8533], ["O", 0.3462, 0.1542, 0.876], ["O", 0.2543, 0.4968, 0.7129], ["Al", 0.3143, 0.5604, 0.6051], ["N", 0.2069, 0.729, 0.4848], ["N", 0.8027, 0.5545, 0.7002], ["Tm", 0.4075, 0.7555, 0.5122], ["Tm", 0.4641, 0.7864, 0.6093], ["N", 0.1239, 0.1339, 0.4639], ["Tm", 0.5904, 0.8746, 0.8102], ["Al", 0.6514, 0.8355, 0.6978], ["Tm", 0.6625, 0.5221, 0.6513], ["O", 0.7496, 0.1029, 0.6391], ["N", 0.5994, 0.9998, 0.7046], ["Al", 0.102, 0.5467, 0.7132], ["O", 0.1168, 0.9046, 0.7468], ["Tm", 0.8598, 0.364, 0.8445], ["O", 0.0271, 0.4773, 0.7581], ["Al", 0.7264, 0.0817, 0.7407], ["Tm", 0.486, 0.505, 0.9432], ["Tm", 0.7259, 0.2073, 0.9446], ["Tm", 0.9064, 0.3698, 0.7153], ["Tm", 0.7425, 0.2705, 0.5679], ["O", 0.0374, 0.6969, 0.7052], ["N", 0.3685, 0.8929, 0.4583], ["O", 0.5494, 0.5047, 0.7215], ["N", 0.466, 0.9865, 0.6211], ["Tm", 0.1211, 0.6001, 0.9077], ["N", 0.922, 0.861, 0.9796], ["O", 0.3455, 0.8041, 0.7251], ["O", 0.0526, 0.5312, 0.4757], ["N", 0.552, 0.2468, 0.6597], ["Tm", 0.1827, 0.8444, 0.6824], ["O", 0.8607, 0.6939, 0.7901], ["Al", 0.1054, 0.5053, 0.8076], ["O", 0.928, 0.2107, 0.811], ["O", 0.4361, 0.5453, 0.4846], ["Tm", 0.3658, 0.5523, 0.8332], ["N", 0.7199, 0.5735, 0.5836], ["O", 0.1327, 0.0867, 0.56], ["O", 0.2544, 0.0271, 0.6777], ["O", 0.8161, 0.8191, 0.6798], ["O", 0.509, 0.7134, 0.9492], ["O", 0.2376, 0.4016, 0.8113], ["O", 0.8057, 0.8589, 0.5803], ["O", 0.5323, 0.652, 0.8142], ["Tm", 0.2145, 0.3057, 0.6878], ["O", 0.4691, 0.2892, 0.8024], ["Tm", 0.8183, 0.0673, 0.8446], ["Tm", 0.2519, 0.8227, 0.7851], ["O", 0.883, 0.3797, 0.4534], ["Tm", 0.5404, 0.3167, 0.7358], ["N", 0.5006, 0.466, 0.8773], ["O", 0.7972, 0.359, 0.6389], ["O", 0.2725, 0.4977, 0.9548], ["O", 0.6819, 0.0486, 0.7944], ["N", 0.0077, 0.5114, 0.8574], ["Tm", 0.1651, 0.1461, 0.9096], ["Al", 0.0237, 0.9134, 0.9354], ["Al", 0.3625, 0.0187, 0.8434], ["O", 0.7046, 0.6601, 0.8866], ["Tm", 0.3976, 0.6229, 0.6965], ["O", 0.057, 0.248, 0.9526], ["N", 0.1712, 0.5213, 0.5757], ["O", 0.0504, 0.4458, 0.6698], ["O", 0.3512, 0.2334, 0.7328], ["N", 0.4791, 0.913, 0.874], ["N", 0.7319, 0.2354, 0.8782], ["Tm", 0.9273, 0.8396, 0.7532], ["O", 0.6606, 0.7876, 0.7508], ["O", 0.5699, 0.0507, 0.4711], ["Tm", 0.6392, 0.8485, 0.9111], ["Tm", 0.987, 0.4613, 0.6039], ["Tm", 0.7117, 0.9349, 0.5215], ["O", 0.5228, 0.3448, 0.5701], ["O", 0.4224, 0.617, 0.5649], ["O", 0.2267, 0.9208, 0.8511]]}, "structure_after_r2scan": {"lattice_angstrom": [[10.88, 0.0, 0.0], [0.0, 10.88, 0.0], [0.0, 0.0, 31.103]], "sites_fractional": [["Si", 0.0275, 0.028, 0.4432], ["Si", 0.2331, 0.2414, 0.442], ["Si", 0.9898, 0.4754, 0.4335], ["Si", 0.2682, 0.7888, 0.4376], ["Si", 0.4783, 0.9967, 0.4312], ["Si", 0.754, 0.3074, 0.4504], ["Si", 0.5149, 0.5405, 0.4335], ["Si", 0.731, 0.7393, 0.4325], ["Si", 0.1271, 0.3679, 0.3916], ["Si", 0.365, 0.1338, 0.3916], ["Si", 0.1213, 0.8887, 0.3932], ["Si", 0.368, 0.6407, 0.392], ["Si", 0.6235, 0.3847, 0.3959], ["Si", 0.8616, 0.1343, 0.4063], ["Si", 0.6226, 0.8819, 0.3915], ["Si", 0.8746, 0.6234, 0.3927], ["Si", 0.9921, 0.2426, 0.3523], ["Si", 0.2494, 0.0034, 0.348], ["Si", 0.0014, 0.7529, 0.3504], ["Si", 0.2498, 0.5007, 0.3501], ["Si", 0.5007, 0.254, 0.3508], ["Si", 0.7561, 0.0078, 0.3525], ["Si", 0.5019, 0.7533, 0.3481], ["Si", 0.7489, 0.4995, 0.349], ["Si", 0.125, 0.125, 0.3061], ["Si", 0.375, 0.375, 0.3061], ["Si", 0.125, 0.625, 0.3061], ["Si", 0.375, 0.875, 0.3061], ["Si", 0.625, 0.125, 0.3061], ["Si", 0.875, 0.375, 0.3061], ["Si", 0.625, 0.625, 0.3061], ["Si", 0.875, 0.875, 0.3061], ["Si", 0.0, 0.0, 0.2623], ["Si", 0.25, 0.25, 0.2623], ["Si", 0.0, 0.5, 0.2623], ["Si", 0.25, 0.75, 0.2623], ["Si", 0.5, 0.0, 0.2623], ["Si", 0.75, 0.25, 0.2623], ["Si", 0.5, 0.5, 0.2623], ["Si", 0.75, 0.75, 0.2623], ["Si", 0.125, 0.375, 0.2186], ["Si", 0.375, 0.125, 0.2186], ["Si", 0.125, 0.875, 0.2186], ["Si", 0.375, 0.625, 0.2186], ["Si", 0.625, 0.375, 0.2186], ["Si", 0.875, 0.125, 0.2186], ["Si", 0.625, 0.875, 0.2186], ["Si", 0.875, 0.625, 0.2186], ["Si", 0.0, 0.25, 0.1749], ["Si", 0.25, 0.0, 0.1749], ["Si", 0.0, 0.75, 0.1749], ["Si", 0.25, 0.5, 0.1749], ["Si", 0.5, 0.25, 0.1749], ["Si", 0.75, 0.0, 0.1749], ["Si", 0.5, 0.75, 0.1749], ["Si", 0.75, 0.5, 0.1749], ["Si", 0.125, 0.125, 0.1312], ["Si", 0.375, 0.375, 0.1312], ["Si", 0.125, 0.625, 0.1312], ["Si", 0.375, 0.875, 0.1312], ["Si", 0.625, 0.125, 0.1312], ["Si", 0.875, 0.375, 0.1312], ["Si", 0.625, 0.625, 0.1312], ["Si", 0.875, 0.875, 0.1312], ["Si", 0.0035, 0.9991, 0.0874], ["Si", 0.2507, 0.2508, 0.0849], ["Si", 0.0, 0.499, 0.089], ["Si", 0.2572, 0.7453, 0.0899], ["Si", 0.5059, 0.9981, 0.0829], ["Si", 0.7592, 0.2362, 0.0876], ["Si", 0.4998, 0.4974, 0.0875], ["Si", 0.7492, 0.7458, 0.0871], ["Si", 0.1226, 0.3835, 0.0427], ["Si", 0.3637, 0.1172, 0.0377], ["Si", 0.1327, 0.8685, 0.0487], ["Si", 0.3783, 0.6266, 0.0429], ["Si", 0.6266, 0.3617, 0.0486], ["Si", 0.8845, 0.1155, 0.0385], ["Si", 0.6404, 0.8676, 0.0381], ["Si", 0.8705, 0.6132, 0.045], ["Si", 0.9883, 0.2743, 0.9977], ["Si", 0.2586, 0.96, 0.9962], ["Si", 0.0049, 0.7424, 0.009], ["Si", 0.2184, 0.538, 0.0009], ["Si", 0.5046, 0.2441, 0.0009], ["Si", 0.8026, 0.951, 0.9917], ["Si", 0.4817, 0.7688, 0.9974], ["Si", 0.761, 0.4662, 0.0032], ["Tm", 0.8805, 0.6889, 0.8543], ["Al", 0.4669, 0.3148, 0.6201], ["N", 0.7585, 0.2339, 0.7236], ["Tm", 0.2492, 0.5191, 0.505], ["O", 0.2171, 0.6291, 0.7972], ["O", 0.6164, 0.6497, 0.4532], ["Al", 0.8499, 0.6867, 0.5838], ["Tm", 0.894, 0.9469, 0.6454], ["O", 0.4282, 0.952, 0.7886], ["O", 0.6775, 0.5131, 0.9648], ["O", 0.7437, 0.4785, 0.8192], ["O", 0.9518, 0.3025, 0.5591], ["N", 0.2848, 0.316, 0.4876], ["Tm", 0.6012, 0.4983, 0.5377], ["Tm", 0.5344, 0.2543, 0.8714], ["O", 0.9042, 0.005, 0.7218], ["Al", 0.6049, 0.0667, 0.6451], ["Tm", 0.709, 0.5886, 0.7599], ["N", 0.5422, 0.2655, 0.9501], ["O", 0.2491, 0.1174, 0.8007], ["O", 0.1059, 0.6407, 0.9821], ["Al", 0.9139, 0.6532, 0.6784], ["Tm", 0.4873, 0.2314, 0.5041], ["O", 0.8606, 0.3575, 0.983], ["N", 0.1818, 0.9754, 0.9483], ["O", 0.5837, 0.7112, 0.6587], ["N", 0.2976, 0.6904, 0.6371], ["O", 0.3079, 0.648, 0.8844], ["O", 0.9693, 0.714, 0.5448], ["O", 0.2864, 0.8652, 0.568], ["O", 0.399, 0.0799, 0.537], ["N", 0.7396, 0.0029, 0.9457], ["Tm", 0.1389, 0.7382, 0.587], ["N", 0.0433, 0.7766, 0.893], ["Al", 0.0779, 0.9019, 0.8552], ["O", 0.3196, 0.248, 0.6252], ["Al", 0.7435, 0.2364, 0.6648], ["O", 0.7627, 0.869, 0.8563], ["O", 0.0827, 0.2216, 0.7163], ["N", 0.3775, 0.8715, 0.9819], ["Tm", 0.0082, 0.7326, 0.4807], ["O", 0.0726, 0.8809, 0.6316], ["Tm", 0.298, 0.0534, 0.6061], ["O", 0.0142, 0.9361, 0.486], ["Tm", 0.0713, 0.0942, 0.7671], ["N", 0.6813, 0.0857, 0.5434], ["O", 0.4446, 0.4745, 0.634], ["Tm", 0.4234, 0.0043, 0.7207], ["Tm", 0.2359, 0.9679, 0.5111], ["O", 0.8058, 0.7895, 0.4741], ["O", 0.9885, 0.9325, 0.8103], ["N", 0.5707, 0.8423, 0.5391], ["O", 0.9611, 0.6405, 0.6242], ["N", 0.6811, 0.3351, 0.4977], ["Tm", 0.1122, 0.2431, 0.5263], ["O", 0.0174, 0.0243, 0.8891], ["Tm", 0.3442, 0.831, 0.9102], ["Al", 0.3311, 0.2529, 0.7894], ["Al", 0.5373, 0.0057, 0.5554], ["Al", 0.6338, 0.5493, 0.8541], ["O", 0.3552, 0.1444, 0.8771], ["O", 0.2778, 0.4882, 0.7126], ["Al", 0.3272, 0.5532, 0.6019], ["N", 0.2231, 0.7331, 0.4877], ["N", 0.8177, 0.5381, 0.7014], ["Tm", 0.4538, 0.7409, 0.4994], ["Tm", 0.4716, 0.7861, 0.6025], ["N", 0.132, 0.1323, 0.4631], ["Tm", 0.6076, 0.8596, 0.8083], ["Al", 0.6613, 0.8165, 0.6945], ["Tm", 0.6789, 0.5072, 0.6509], ["O", 0.7701, 0.1026, 0.6336], ["N", 0.6274, 0.9864, 0.6983], ["Al", 0.1251, 0.5357, 0.7136], ["O", 0.1411, 0.8972, 0.7468], ["Tm", 0.8772, 0.3525, 0.8425], ["O", 0.0457, 0.4664, 0.7577], ["Al", 0.7538, 0.0651, 0.7349], ["Tm", 0.4924, 0.505, 0.943], ["Tm", 0.7432, 0.2022, 0.9442], ["Tm", 0.9279, 0.3571, 0.7142], ["Tm", 0.756, 0.2546, 0.5623], ["O", 0.0563, 0.6847, 0.7068], ["N", 0.3771, 0.8958, 0.4564], ["O", 0.5654, 0.4882, 0.719], ["N", 0.4946, 0.987, 0.6132], ["Tm", 0.1335, 0.5952, 0.9069], ["N", 0.9265, 0.8515, 0.9781], ["O", 0.3642, 0.794, 0.7226], ["O", 0.0636, 0.5334, 0.4745], ["N", 0.5755, 0.2433, 0.6577], ["Tm", 0.201, 0.8336, 0.6814], ["O", 0.8535, 0.7026, 0.7883], ["Al", 0.1238, 0.4928, 0.8067], ["O", 0.9485, 0.1979, 0.8092], ["O", 0.4549, 0.5222, 0.4821], ["Tm", 0.3803, 0.5404, 0.8327], ["N", 0.7402, 0.5593, 0.5834], ["O", 0.1549, 0.0892, 0.559], ["O", 0.2833, 0.0101, 0.6744], ["O", 0.8302, 0.7953, 0.686], ["O", 0.5138, 0.7115, 0.9484], ["O", 0.2566, 0.3882, 0.8092], ["O", 0.8117, 0.844, 0.5938], ["O", 0.5469, 0.6385, 0.8147], ["Tm", 0.2377, 0.2995, 0.6865], ["O", 0.4893, 0.2729, 0.8025], ["Tm", 0.835, 0.0542, 0.8439], ["Tm", 0.2758, 0.8102, 0.7841], ["O", 0.8877, 0.3811, 0.4527], ["Tm", 0.5621, 0.3004, 0.7343], ["N", 0.5133, 0.4536, 0.8779], ["O", 0.8285, 0.352, 0.6404], ["O", 0.2772, 0.4932, 0.9552], ["O", 0.7181, 0.0189, 0.7879], ["N", 0.0249, 0.5033, 0.8557], ["Tm", 0.1716, 0.1398, 0.9099], ["Al", 0.029, 0.9048, 0.9337], ["Al", 0.3687, 0.017, 0.8397], ["O", 0.7146, 0.6505, 0.8869], ["Tm", 0.4198, 0.6163, 0.6933], ["O", 0.0516, 0.2386, 0.9522], ["N", 0.1832, 0.5099, 0.5729], ["O", 0.0734, 0.4353, 0.6701], ["O", 0.3715, 0.2203, 0.732], ["N", 0.4915, 0.9096, 0.8715], ["N", 0.7472, 0.2247, 0.8767], ["Tm", 0.9497, 0.8293, 0.751], ["O", 0.632, 0.7638, 0.746], ["O", 0.5464, 0.095, 0.4616], ["Tm", 0.6497, 0.8421, 0.911], ["Tm", 0.9966, 0.4466, 0.6047], ["Tm", 0.7607, 0.9088, 0.5306], ["O", 0.5389, 0.332, 0.5686], ["O", 0.4269, 0.6141, 0.558], ["O", 0.2391, 0.9097, 0.8486]]}, "definitions": "The barrier for holes is the channel's valence edge less the insulator's, and that for electrons is the insulator's conduction edge less the channel's. By our own rule, the glass's valence edge passes over one filled level for every 20 anions, which in oxides usually puts it 0.2 to 0.7 eV under the highest, and with nitrogen can put it further. Its conduction edge passes over up to as many empty levels that are spread over fewer than ten atoms.", "run_times": ["r²SCAN and HSE06 on the channel's crystal in our DFT code (8 atoms): 26 s on 16 vCPUs (Intel Xeon).", "melt, quench and vibrations of the glass with PET-MAD, 6 runs (106 atoms): 1,789 to 2,173 s each on 4 vCPUs (AMD EPYC).", "r²SCAN relaxation of the glass in our DFT code, 6 runs (106 atoms): 152 to 330 s each on 16 vCPUs (AMD EPYC, Intel Xeon).", "levels of the glass in our DFT code, once with HSE06 and twice with dielectric-dependent PBE0, 6 runs (106 atoms): 190 to 588 s each on 16 vCPUs (AMD EPYC, Intel Xeon).", "melt and quench of the insulator on the channel with PET-MAD, 10 runs (224 atoms): 635 to 2,392 s each on 16 vCPUs (AMD EPYC, Intel Xeon).", "r²SCAN relaxation of the stack in our DFT code, 10 runs (224 atoms): 173 to 443 s each on 16 vCPUs (AMD EPYC, Intel Xeon)."]}